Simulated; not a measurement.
{"formula": "Sr5OSe4", "space_group": "I4", "property": "refractive index and optical absorption", "method": {"name": "r²SCAN+rVV10 by independent particles, moved to HSE06's gap, without excitons, local fields, phonons or spin–orbit coupling", "program": "dft", "known_error": "In our tests on 54 crystals with direct gaps over 1.2 eV, it missed the refractive index measured below the gap by 3% on average, while Abbe numbers were about a quarter too high, and absorption near the edge was often only half the measured."}, "notes": ["The onsets share the error of HSE06's gap. In our tests on 150 semiconductors to which it gave 1 to 4 eV, HSE06 missed the measured gap by 0.3 eV on average, and was up to about 1 eV too narrow in ionic ones.", "Coordinates of k are in the reciprocal axes of the conventional cell.", "The remaining notes are on the crystal's structure and ground state.", "The gap in r²SCAN+rVV10 is typically 20 to 30% too narrow, by our tests."], "caution": "Some of these results are doubtful; see the notes after them.", "values": {"refractive_index_at_long_wavelengths": 2.14, "electronic_permittivity": 4.56, "refractive_index_at_589_nm": 2.23, "birefringence_at_long_wavelengths": 0.004, "birefringence_at_589_nm": 0.003, "abbe_number": 16, "onset_of_direct_absorption_at_1_per_μm_eV": 3.7, "onset_above_band_gap_eV": 0.4, "onset_of_direct_absorption_at_10_per_μm_eV": 3.92, "direct_absorption_at_589_nm_per_μm": 0, "efficiency_of_an_ideal_solar_cell_0.5_μm_thick_by_direct_absorption_percent": 0.6}, "structure": {"cell": {"a": 9.5, "c": 6.189}, "sites": [["Sr", "2a", 0, 0, 0], ["Sr", "8c", 0.0897, 0.2728, 0.441], ["O", "2a", 0, 0, 0.3921], ["Se", "8c", 0.0937, 0.2998, 0.9382]], "relaxed_in": "r²SCAN+rVV10", "starting_structure": "a calculated one from the Alexandria database"}, "ground_state": {"method": "r²SCAN+rVV10", "program": "dft", "energy_above_hull_meV_per_atom": 109, "magnetic_order": "none"}, "notes_on_the_results": {"notes": ["Every transition is moved up by 0.53 eV, which makes the least direct gap 3.62 eV, as in HSE06. The band gap in HSE06 is 3.30 eV, and without phonons nothing is absorbed between the two.", "The transition across r²SCAN+rVV10's least direct gap, at a point near k = (0.39, 0.5, 0), is weak: its Kane energy 2|p|²/m is 0.25 eV, as a mean over polarisations (0.33 across c and 0.10 along c). The first transition at that point whose mean Kane energy is 1 eV or more lies 0.26 eV higher.", "Some polarisation reaches 1 per μm at 3.69 eV, and at 3.80 eV all of them do, a spread of 0.11 eV. By axis, it is first reached at 3.69 eV across c and 3.80 eV along c.", "Up to 11 eV, the mean ε₂, smoothed by 0.1 eV, has peaks of 6.2 at 6.6 eV and 6.5 at 7.7 eV.", "Spin–orbit coupling, which is left out, narrows the least direct gap by 0.13 eV, and may move the onsets by as much."]}, "run_times": {"this_property": ["HSE06 single point with band energies (10 atoms, 45 k-points, bands at 5 k-points): 34 s on 16 vCPUs (AMD EPYC).", "r²SCAN+rVV10 single point with independent-particle optics (10 atoms, 81 k-points, 136 bands, k·p interpolation between the k-points): 68 s on 4 vCPUs (AMD EPYC).", "r²SCAN+rVV10 single point with independent-particle optics (10 atoms, 81 k-points, 1 k-point for the optics, 47 empty bands): 52 s on 4 vCPUs (AMD EPYC).", "Together these used 17 vCPU-minutes."]}}